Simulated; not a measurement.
{"formula": "Ti3Nb3Sn2", "space_group": "Pmm2", "property": "magnetic moments under pressure", "method": {"name": "r²SCAN, from cells of slightly less and more volume with the shape and atoms relaxed, at 0 K", "program": "dft", "known_error": "In our tests of r²SCAN on three strongly magnetic metals, the net moment's fall with pressure was within 12% of the measured one in two of them, but three times too small in YFe₂, and in 29 crystals whose d ln m/d ln V was 1 or more, another meta-GGA found no magnetic order in half, and typically differed by a factor of two in the rest."}, "notes": ["The values leave out spin–orbit coupling.", "The remaining notes are on the crystal's structure and ground state.", "r²SCAN can give a metal moments that are too large, or that the real one lacks, and can choose the wrong order."], "caution": "Some of these results are doubtful; see the notes after them.", "structure": {"cell": {"a": 5.25, "b": 5.306, "c": 5.288}, "sites": [["Ti", "1a", 0, 0, 0], ["Ti", "2h", 0.5, 0.25, 0.2566], ["Nb", "1a", 0, 0, 0.5005], ["Nb", "2f", 0.2471, 0.5, 0.7405], ["Sn", "1b", 0, 0.5, 0.2425], ["Sn", "1c", 0.5, 0, 0.7539]], "relaxed_in": "r²SCAN", "starting_structure": "a calculated one from the Open Quantum Materials Database"}, "values": {"log_moment_slope_with_log_volume": null, "hydrostatic_bulk_modulus_GPa": 136}, "ground_state": {"method": "r²SCAN", "program": "dft", "energy_above_hull_meV_per_atom": 56, "magnetic_order": "ferromagnetic"}, "notes_on_the_results": {"notes": ["With 2% less and more volume (steps of 0.02 in ln V), and the shape and atoms relaxed, in the same magnetic order, the pressure changes by +2.79 and −2.64 GPa, which is a bulk modulus of 136 GPa. Each 1% of volume changes a by 0.35%, b by 0.31% and c by 0.34%.", "The integral of the spin density's size, which is 0.45 μB per atom, changes by −8.68% when squeezed and by +5.06% when stretched. Those make no single slope, as where the spin state changes. The squeezed side alone gives a d ln m/d ln V of 4.34 and the stretched side 2.53, and neither counts as a result.", "Its elastic constants didn't settle whether the structure is mechanically stable, and these results are for it with its symmetry kept.", "The remaining notes are on the crystal's structure and ground state.", "Another structure of this formula, one from the Materials Project in space group R32, lies 12 meV per atom below the crystal."]}, "run_times": {"this_property": ["r²SCAN relaxation in a fixed cell, 8 runs (8 atoms, 588 k-points, spin-polarised): from 73 s (3 steps) to 2.3 min (5 steps) on 16 vCPUs (Intel Xeon), summing to 14 min."]}}